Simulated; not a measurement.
{"formula": "La2ZrN2S2", "space_group": "I4/mmm", "property": "phonon spectrum", "method": {"name": "harmonic phonons by finite displacements in r²SCAN", "program": "Our DFT code for the forces and phonopy 4.13 for the interpolation, with our own scripts for the force constants and sums", "known_error": "In our tests of r²SCAN, 11 of 136 crystals with a measured structure had an imaginary mode, and in 7 crystals whose lowest mode was at 20i to 73i cm⁻¹, VASP's lay within 9 cm⁻¹ of it."}, "notes": ["The force constants are from frozen waves at 10 distinct wavevectors, on a superlattice that is at least 12 Å across.", "The LO–TO splitting is from Born charges and ε∞ found by perturbation theory in our DFT code with r²SCAN.", "The optical frequencies at Γ are without the shift of the longitudinal modes.", "The zone's boundary is listed only where a wave doubles the cell.", "The dispersion's lines are in the reciprocal axes of the conventional cell, and run from Γ up to the wave that doubles the primitive cell. A point with * is interpolated, which is least sure for the lowest branches, and can make a real mode imaginary. At ζ = 0 the longitudinal modes have their shift for that direction.", "A negative frequency is an imaginary one.", "Wavevectors q are in the reciprocal axes of the conventional cell."], "caution": "Some of these results are doubtful; see the notes after them.", "values": {"has_imaginary_modes": true, "most_imaginary_frequency_cm-1": -183, "most_imaginary_at": "q = (1/2, 1/2, 1/2)", "highest_frequency_cm-1": 832, "optical_frequencies_at_gamma_cm-1": [-144, -144, -139, 85, 85, 121, 139, 139, 166, 168, 168, 178, 178, 191, 328, 362, 551, 551], "highest_longitudinal_frequency_at_gamma_cm-1": 655, "frequencies_at_zone_boundary_cm-1": {"q = (1/2, 1/2, 0)": [-183, -28, 67, 72, 86, 88, 125, 129, 148, 154, 159, 191, 275, 278, 292, 296, 304, 304, 472, 622, 832], "q = (0, 0, 1)": [-144, -144, -136, 44, 44, 80, 80, 95, 132, 147, 147, 148, 166, 166, 172, 172, 324, 349, 404, 552, 552], "q = (1/2, 0, 1/2)": [-139, 46, 84, 88, 88, 109, 110, 149, 158, 163, 170, 182, 227, 241, 295, 296, 302, 328, 389, 528, 777]}, "dispersion_cm-1": {"(ζ, 0, 0)": {"ζ = 0": [-144, -139, 0, 0, 0, 85, 85, 104, 121, 139, 166, 166, 168, 178, 178, 191, 325, 328, 362, 551, 655], "ζ = 1/4*": [-124, 26, 50, 85, 101, 102, 111, 123, 136, 162, 174, 178, 188, 197, 206, 239, 318, 351, 358, 551, 729], "ζ = 1/2": [-139, 37, 84, 88, 101, 101, 115, 148, 149, 163, 170, 190, 231, 235, 295, 296, 303, 328, 389, 528, 777], "ζ = 3/4*": [-111, 64, 68, 82, 92, 92, 111, 129, 151, 152, 173, 179, 187, 190, 191, 263, 316, 354, 354, 551, 698], "ζ = 1": [-144, -144, -136, 44, 44, 80, 80, 95, 132, 147, 147, 148, 166, 166, 172, 172, 324, 349, 404, 552, 552]}, "(ζ, ζ, 0)": {"ζ = 0": [-144, -139, 0, 0, 0, 85, 85, 104, 121, 139, 166, 166, 168, 178, 178, 191, 325, 328, 362, 551, 655], "ζ = 1/8*": [-111, -106, 27, 48, 64, 79, 105, 112, 132, 142, 169, 171, 186, 190, 191, 218, 321, 356, 357, 567, 693], "ζ = 1/4": [-71, -47, -47, 70, 74, 104, 109, 124, 136, 146, 172, 192, 229, 242, 245, 245, 310, 338, 420, 597, 764], "ζ = 3/8*": [-143, -44, 55, 75, 83, 92, 118, 129, 148, 154, 165, 192, 264, 265, 288, 288, 301, 311, 461, 617, 815], "ζ = 1/2": [-183, -28, 67, 72, 86, 88, 125, 129, 148, 154, 159, 191, 275, 278, 292, 296, 304, 304, 472, 622, 832]}, "(0, 0, ζ)": {"ζ = 0": [-144, -144, -139, 0, 0, 0, 85, 85, 139, 139, 153, 166, 168, 168, 178, 178, 328, 349, 403, 551, 551], "ζ = 1/4*": [-143, -143, -139, 16, 16, 32, 85, 85, 140, 140, 148, 167, 168, 168, 177, 177, 327, 349, 403, 552, 552], "ζ = 1/2": [-144, -144, -137, 30, 30, 61, 83, 83, 138, 143, 143, 164, 167, 167, 175, 175, 326, 349, 403, 552, 552], "ζ = 3/4*": [-144, -144, -136, 40, 40, 81, 81, 85, 132, 146, 146, 155, 166, 166, 173, 173, 324, 349, 404, 552, 552], "ζ = 1": [-144, -144, -136, 44, 44, 80, 80, 95, 132, 147, 147, 148, 166, 166, 172, 172, 324, 349, 404, 552, 552]}}, "density_of_states": {"bin_width_cm-1": 50, "percent_of_modes": [5, 13, 17, 18, 7, 9, 9, 3, 2, 1, 1, 3, 1, 0, 1, 2, 1], "percent_imaginary": 7.5}, "mean_frequency_cm-1": null, "zero_point_energy_meV_per_atom": null, "vibrational_entropy_J_per_K_mol_atoms": null, "isochoric_heat_capacity_J_per_K_mol_atoms": null}, "structure": {"cell": {"a": 4.272, "c": 14.745}, "sites": [["La", "4e", 0, 0, 0.3808], ["Zr", "2a", 0, 0, 0], ["N", "4c", 0, 0.5, 0], ["S", "4e", 0, 0, 0.1778]], "relaxed_in": "r²SCAN", "starting_structure": "a calculated one from the Alexandria database"}, "ground_state": {"method": "r²SCAN", "program": "our DFT code", "energy_above_hull_meV_per_atom": 29, "magnetic_order": "none"}, "notes_on_the_results": {"notes": ["There are imaginary modes at 10 of the 10 wavevectors that were calculated. The lowest calculated mode is 183i cm⁻¹ at q = (1/2, 1/2, 1/2). It has 100% of its kinetic energy on N, and moves the atoms mostly perpendicular to c. N moves furthest. So the crystal would distort at 0 K, unless zero-point motion prevents it. Heat can make such a structure stable, which harmonic phonons can't show.", "The sums over the modes don't count as values, since they need every mode to be real. With every imaginary mode, which is 7.5% of all, taken as a real one of the same size, the sums over the zone give a mean frequency of 224 cm⁻¹, a zero-point energy of 41.7 meV per atom, and at 298 K an entropy of 31.4 and a heat capacity of 22.0 J/(K·mol of atoms). The lowest gap in the spectrum runs from 472 to 528 cm⁻¹.", "The remaining notes are on the crystal's structure and ground state.", "At its size, the gap in r²SCAN is typically 20 to 40% too narrow, by our tests, and can be under half the real one."]}, "run_times": {"this_property": ["Our DFT code, r²SCAN single point, 9 runs (7 atoms, 256 k-points): 10 to 27 s each on 4 vCPUs (AMD EPYC), summing to 3.6 min.", "Our DFT code, r²SCAN single point, 40 runs: from 13 s (14 atoms, 128 k-points) to 52 s (28 atoms, 64 k-points) on 16 vCPUs, summing to 17 min.", "Our DFT code, r²SCAN DFPT permittivity and Born charges with their ground state (7 atoms, 200 k-points, further k-points of its own for the field's response): 17 s on 16 vCPUs (AMD EPYC).", "phonopy, phonon spectrum and thermal properties from given force constants (7 atoms): 2 s on 4 vCPUs (Intel Xeon).", "phonopy, phonon density of states from given force constants (7 atoms): 2 s on 4 vCPUs (Intel Xeon).", "phonopy, phonon dispersion from given force constants (7 atoms): 1 s on 4 vCPUs (Intel Xeon).", "Together these used 5.0 vCPU-hours."]}}